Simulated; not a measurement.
{"formula": "Ba7Ca2Mn3V2O20", "space_group": "R-3m", "property": "electronic permittivity and Born charges", "method": {"name": "HSE06 perturbation theory, with the ions held, on the structure from r²SCAN+U (U = 1.7 eV on Mn and 1 eV on V), in its magnetic order and averaged over that order's domains", "program": "dft", "known_error": "In our tests of HSE06 on 15 magnetic insulators, beside four in which it gave no value or didn't finish, the electronic permittivity was typically 6% from the measured one, and no crystal's mean error was much over 10%, except in two compounds of Eu, whose values were 20 and 51% too high."}, "notes": ["The indices and the reflectance, at normal incidence, hold well below the gap and above the vibrations, and the polarisability is by Clausius and Mossotti's relation. A single permittivity is a mean over directions, and the single index and the reflectance follow from the mean electronic permittivity. The principal indices are listed lowest first, and the birefringence is their spread.", "Tensors have x along a and y in the plane of a and b, and a Born tensor is that of the atom at its site's listed position, with a row for each direction of the field. An element's sites are numbered in the structure's order.", "The remaining notes are on the crystal's structure and ground state.", "In our tests on oxides, the gap in r²SCAN with a U missed measured ones by 0.5 eV on average, and was about as often too wide as too narrow.", "r²SCAN+U can choose the wrong magnetic order, or give one to a crystal that really has none."], "caution": "Some of these results are doubtful; see the notes after them.", "structure": {"cell": {"a": 5.839, "c": 51.516}, "sites": [["Ba", "3a", 0, 0, 0], ["Ba", "6c", 0, 0, 0.1456], ["Ba", "6c", 0, 0, 0.2264], ["Ba", "6c", 0, 0, 0.3885], ["Ca", "6c", 0, 0, 0.0746], ["Mn", "3b", 0, 0, 0.5], ["Mn", "6c", 0, 0, 0.451], ["V", "6c", 0, 0, 0.3029], ["O", "6c", 0, 0, 0.3355], ["O", "18h", 0.1462, 0.8538, 0.4768], ["O", "18h", 0.1527, 0.8473, 0.5689], ["O", "18h", 0.1594, 0.8406, 0.7088]], "relaxed_in": "r²SCAN+U (U = 1.7 eV on Mn and 1 eV on V)", "starting_structure": "a calculated one from the Materials Project"}, "values": {"electronic_permittivity": 3.94, "refractive_index": 1.98, "principal_refractive_indices": [1.953, 1.953, 2.046], "birefringence": 0.093, "reflectance_below_the_gap": 0.109, "electronic_polarisability_Å3_per_formula_unit": 59.9, "electronic_permittivity_tensor": [[3.82, 0, 0], [0, 3.82, 0], [0, 0, 4.19]], "born_charges_e": [{"site": "Ba1", "mean": 2.9, "tensor": [[2.87, 0, 0], [0, 2.87, 0], [0, 0, 2.96]]}, {"site": "Ba2", "mean": 2.68, "tensor": [[3.08, 0, 0], [0, 3.08, 0], [0, 0, 1.88]]}, {"site": "Ba3", "mean": 2.8, "tensor": [[3.15, 0, 0], [0, 3.15, 0], [0, 0, 2.11]]}, {"site": "Ba4", "mean": 2.9, "tensor": [[2.28, 0, 0], [0, 2.28, 0], [0, 0, 4.14]]}, {"site": "Ca", "mean": 3.04, "tensor": [[2.99, 0, 0], [0, 2.99, 0], [0, 0, 3.13]]}, {"site": "Mn1", "mean": 3.16, "tensor": [[2.44, 0, 0], [0, 2.44, 0], [0, 0, 4.59]]}, {"site": "Mn2", "mean": 3.39, "tensor": [[2.99, 0, 0], [0, 2.99, 0], [0, 0, 4.19]]}, {"site": "V", "mean": 3.71, "tensor": [[3.48, 0, 0], [0, 3.48, 0], [0, 0, 4.15]]}, {"site": "O1", "mean": -1.97, "tensor": [[-0.95, 0, 0], [0, -0.95, 0], [0, 0, -4.01]]}, {"site": "O2", "mean": -2.09, "tensor": [[-2.37, 0.6, 0.15], [0.6, -1.68, -0.09], [0.17, -0.1, -2.24]]}, {"site": "O3", "mean": -2.32, "tensor": [[-2.61, 0.58, -0.67], [0.58, -1.94, 0.39], [-0.67, 0.39, -2.42]]}, {"site": "O4", "mean": -2.1, "tensor": [[-2.72, 0.79, -0.59], [0.79, -1.8, 0.34], [-0.73, 0.42, -1.79]]}]}, "ground_state": {"method": "r²SCAN+U", "program": "dft", "energy_above_hull_meV_per_atom": 0, "magnetic_order": "antiferromagnetic"}, "notes_on_the_results": {"notes": ["The structure's stability wasn't tested in HSE06. In r²SCAN+U a vibration at Γ is imaginary, at 23i cm⁻¹."]}, "run_times": {"this_property": ["HSE06 single point (68 atoms, 6 k-points, spin-polarised): 2.3 min on 16 vCPUs (Intel Xeon).", "HSE06 DFPT permittivity and Born charges with their ground state (68 atoms, 6 k-points, further k-points of its own for the field's response, spin-polarised): 42 min on 32 vCPUs (Intel Xeon).", "Together these used 23 vCPU-hours."]}}